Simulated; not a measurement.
{"formula": "C8H14MgN4O8", "space_group": "P2_1/c", "property": "Bader charges", "method": {"name": "r²SCAN+rVV10, with Bader's analysis of the density", "program": "our DFT code", "known_error": "In our tests on over 100 crystals, our DFT code's and VASP's mean charges of an element differed by 0.01 e in the median, and by about 0.3 e at most, in perchlorates, where our DFT code's match a calculation with all the electrons."}, "notes": ["Sites are numbered by element in the order of the structure's list, and are given only where an element's atoms differ by 0.05 e or more.", "A Bader charge is not an oxidation state: in a salt it's usually smaller, and in an alloy it also counts how the atoms share the space.", "Our own script averages the atoms' charges, and gives any maximum of the density on a bond between two like atoms of a non-metal or metalloid to those atoms.", "The remaining notes are on the crystal's structure and ground state.", "In a crystal of molecules, the gap in r²SCAN+rVV10 was typically 35 to 45% narrower than by G₀W₀ in our tests."], "values": {"mean_charges_e": {"Mg": 1.78, "C": 0.94, "O": -1.31, "N": -1.34, "H": 0.47}, "charges_of_unlike_sites_e": {"C1": 1.25, "C2": 1.27, "C3": 0.0, "C4": 1.26, "O1": -1.34, "O2": -1.32, "O3": -1.31, "O4": -1.29, "H1": 0.13, "H2": 0.63, "H3": 0.64, "H4": 0.52, "H5": 0.62, "H6": 0.64, "H7": 0.09}, "mean_basin_volumes_Å3": {"Mg": 4.7, "C": 7.8, "O": 16.9, "N": 14.4, "H": 3.2}}, "structure": {"cell": {"a": 5.098, "b": 13.937, "c": 8.78, "beta": 100.55}, "sites": [["Mg", "2a", 0, 0, 0], ["C", "4e", 0.0965, 0.1641, 0.5753], ["C", "4e", 0.2532, 0.203, 0.9624], ["C", "4e", 0.4332, 0.2385, 0.4015], ["C", "4e", 0.4383, 0.1402, 0.4276], ["O", "4e", 0.0962, 0.5875, 0.3322], ["O", "4e", 0.2394, 0.1124, 0.9413], ["O", "4e", 0.3232, 0.5495, 0.6602], ["O", "4e", 0.4144, 0.5789, 0.1238], ["N", "4e", 0.0816, 0.244, 0.0493], ["N", "4e", 0.2649, 0.1059, 0.5193], ["H", "4e", -0.0299, 0.1311, 0.6478], ["H", "4e", 0.0568, 0.6541, 0.3631], ["H", "4e", 0.2213, 0.5909, 0.2599], ["H", "4e", 0.2838, 0.0344, 0.5487], ["H", "4e", 0.3927, 0.5005, 0.7365], ["H", "4e", 0.4813, 0.5719, 0.6195], ["H", "4e", 0.4324, 0.7307, 0.6673]], "relaxed_in": "r²SCAN+rVV10", "starting_structure": "a measured one from the Crystallography Open Database"}, "ground_state": {"method": "r²SCAN+rVV10", "program": "our DFT code", "energy_above_hull_meV_per_atom": 115, "magnetic_order": "none"}, "notes_on_the_results": {"notes": ["The remaining notes are on the crystal's structure and ground state.", "Its volume ends 6% smaller than in the measured structure from which it began. The calculation leaves out thermal and zero-point expansion."]}, "run_times": {"this_property": ["Our DFT code, r²SCAN+rVV10 single point with Bader charges (70 atoms, 72 k-points): 45 s on 16 vCPUs (Intel Xeon)."]}}